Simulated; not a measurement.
{"formula": "Sc3Ni2Si4", "space_group": "C2/m", "property": "relaxed structure and formation energy", "method": {"name": "r²SCAN", "program": "dft", "known_error": "On alloys and other crystals with few anions or none in our tests, it missed measured formation enthalpies by 0.05 eV per atom and volumes by 1.5% on average. Its competing phases and elements may have used any of our builds. Put on one zero, their energies agreed within 0.13 meV per atom in nine of ten, but about one magnetic run in fifty ended in another state."}, "notes": ["A learned potential took the relaxation's first steps, and DFT finished it. No distortion of lower symmetry was looked for, except any that an order of spins or orbitals brings, so the crystal may be unstable against one.", "The hull is built from a list of measured and predicted phases of these elements, in the same method. Most of those were relaxed by a learned potential and then loosely by DFT, which in a few left the potential's cell as it was.", "In our tests the cohesive energies of 22 transition metals missed by 0.4 eV per atom on average, and a compound carries its elements' errors in proportion.", "The states at the Fermi level are averaged over about 0.1 eV.", "A label such as Sc1 counts that element's sites, in the structure's order.", "The formation energy is relative to hcp Sc (ferromagnetic in r²SCAN, unlike the real metal; the moments lower that metal by about 40 meV per Sc atom), ferromagnetic fcc Ni and diamond Si."], "structure": {"cell": {"a": 9.91, "b": 3.899, "c": 7.517, "beta": 106.74}, "sites": [["Sc", "2a", 0, 0, 0], ["Sc", "4i", 0.3774, 0, 0.3062], ["Ni", "4i", 0.3099, 0, 0.6349], ["Si", "4i", 0.087, 0, 0.4068], ["Si", "4i", 0.2844, 0, 0.9262]], "relaxed_in": "r²SCAN", "before_relaxation": {"source": "a calculated one from the Alexandria database", "space_group": "C2/m", "cell": {"a": 9.929, "b": 3.925, "c": 7.567, "beta": 107.18}, "sites": [["Sc", "2a", 0, 0, 0], ["Sc", "4i", 0.3765, 0, 0.3059], ["Ni", "4i", 0.3116, 0, 0.6372], ["Si", "4i", 0.0858, 0, 0.4063], ["Si", "4i", 0.2851, 0, 0.9273]]}}, "values": {"formation_energy_eV_per_atom": -0.839, "energy_above_hull_meV_per_atom": 24, "cohesive_energy_eV_per_atom": 5.29, "band_gap_eV": 0.0, "states_at_fermi_level_per_eV_per_atom": 0.39, "unenhanced_sommerfeld_coefficient_mJ_per_K2_per_mol_of_atoms": 0.91, "density_g_per_cm3": 4.35, "volume_Å3_per_atom": 15.45, "magnetic_order": "none", "dimensions_of_bonding": 3, "is_polar": false, "nearest_neighbours_Å": {"Ni–Si": 2.26, "Sc–Si": 2.74}, "neighbours": {"Sc1": "8 Si (4 at 2.83, 2 at 2.93 and 2 at 3.03 Å), 4 Ni at 3.45 Å and 4 Sc at 3.49 Å", "Sc2": "8 Si at 2.74 to 3.18 Å, 4 Ni (1 at 2.74, 2 at 2.81 and 1 at 3.00 Å) and 3 Sc (1 at 3.21 and 2 at 3.49 Å)", "Ni": "4 Si (2 at 2.26, 1 at 2.28 and 1 at 2.37 Å), 4 Sc (1 at 2.74, 2 at 2.81 and 1 at 3.00 Å) and 2 Ni at 2.82 Å", "Si1": "3 Ni (2 at 2.26 and 1 at 2.37 Å), 1 Si at 2.52 Å and 5 Sc (2 at 2.79, 2 at 2.85 and 1 at 2.93 Å)", "Si2": "1 Ni at 2.28 Å, 2 Si at 2.44 Å and 6 Sc at 2.74 to 3.03 Å"}, "lowest_mixture_of_other_formulas": [{"formula": "Sc5Ni4Si6", "space_group": "Immm", "share_of_atoms": 0.556, "formation_energy_eV_per_atom": -0.877, "structure_is_by_analogy": true}, {"formula": "ScNiSi2", "space_group": "Cmcm", "share_of_atoms": 0.296, "formation_energy_eV_per_atom": -0.771, "structure_is_by_analogy": true}, {"formula": "ScSi", "space_group": "Cmcm", "share_of_atoms": 0.148, "formation_energy_eV_per_atom": -0.87, "structure_is_from": "the Materials Project"}], "energy_above_that_mixture_meV_per_atom": 5}, "notes_on_the_results": {"notes": ["The crystal lies 24 meV per atom above another structure of this formula, one from the Materials Project in space group Pnma. That structure has a formation energy of −0.863 eV per atom and 15.3 Å³ per atom, and is listed with 36 atoms in its primitive cell. On its own mesh of k-points, that structure's gap is zero in r²SCAN. The Materials Project or the COD lists a sample in that space group.", "No lower state came from starting with parallel or opposed spins."]}, "run_times": {"relaxation_and_ground_state": ["The learned potential PET-OMat, first guess at the structure, which DFT may not use (9 atoms): 10 s on 4 vCPUs (AMD EPYC).", "r²SCAN single point, 4 runs (9 atoms): from 10 s to 12 s (both of those: 240 k-points, light settings) on 4 vCPUs, summing to 43 s.", "r²SCAN single point, 9 runs: from 6 s (9 atoms, 240 k-points, spin-polarised, light settings) to 18 s (18 atoms, 120 k-points, spin-polarised, light settings) on 16 vCPUs (AMD EPYC), summing to 1.7 min.", "r²SCAN relaxation (9 atoms, 288 k-points, 6 steps): 9 s on 16 vCPUs (AMD EPYC).", "r²SCAN single point with band energies (9 atoms, 384 k-points, bands at 451 k-points): 10 s on 16 vCPUs (AMD EPYC).", "Together these used 36 vCPU-minutes."]}}